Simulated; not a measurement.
{"step": "cyclo[C(CH2CH3)(O)CHCCHCHCH]* → CH3CH2C(O)CHCCHCHCH*", "face": "Ru(0001)", "about": "Part of a network of reactions for the thermal atomic layer deposition of Ru on itself. The slab was cut from the crystal at rev-vdW-DF2's lattice (a = 2.711, c = 4.276 Å), and is 6.4 Å thick, with its lowest 50% of atoms held. In rev-vdW-DF2's tests of this slab with Cl, CO and an adatom, a finer k-mesh than the energies' moved an energy of adsorption by up to 0.01 eV (0.5%), a wider cell (where the site was the same) by 0.01 eV (0.6%), and more held layers by 0.07 eV (3.3%), where the percentages are of those energies' mean size.", "method": "Plane-wave PAW DFT in our DFT code. rev-vdW-DF2 made the structures and vibrations, from starts that learned potentials proposed, and r²SCAN+rVV10, optB88-vdW and RPBE are single points on those structures. optB88-vdW is close kin to rev-vdW-DF2, so their agreement shows little, and RPBE has no dispersion, so it binds large fragments too weakly. A star marks what is adsorbed. Each fragment is alone in its cell on a clean face, where a film that grows is crowded and rough. Energies are electronic, with no zero-point energy unless they say so. The slab is Ru64, with its lowest 32 atoms held, in a cell of 1.02 nm² by 25 Å, with a dipole correction. Its k-mesh is 2×2 shifted for structures and 3×3 shifted for energies, which are extrapolated from a Gaussian smearing of 0.2 eV. Each energy had a search for lower electronic states. rev-vdW-DF2's also tested for a magnet, and the other methods have spin only where it found one. Wavenumbers are with the slab held still, so by the reduced mass the stretch of a bond to one of its atoms is too low, by up to about half where that atom is much the lighter. Reactants and products are each at their lowest found, and apart, from runs that aren't among those timed here. Atoms count as bonded within 1.22 times the sum of their covalent radii plus 0.1 Å, and hollows of different stacking aren't told apart.", "search": "The learned potential PET-MAD began 18 scans and 40 guesses with the bonds half made, and refined the lowest, which it also tried at 24 other places. Another learned potential climbed from 32 copies of the lowest tops. DFT tried 2 of the lowest paths, and a lower one may exist. Moves between sites and conformers are taken to be faster than the step. One calculator jumped between all these structures, which is the likely cause of any warning on its trajectory's energy.", "known_errors": ["Against 15 barriers of small molecules on Ru, Rh, Ir and NiAl, derived from measurements (three are those of functionals that match molecular beams, one of them RPBE), the mean absolute error was 0.41 eV (46% of the mean size) in rev-vdW-DF2, 0.50 (55%) in r²SCAN+rVV10, 0.35 (39%) in optB88-vdW and 0.16 (18%) in RPBE. On average rev-vdW-DF2 put the 7 from the gas 0.56 eV (77%) too low, the 5 splittings on the surface 0.29 eV (31%) too low and the 3 recombinations 0.28 eV (22%) too high. In rev-vdW-DF2, 29 differences between them of over 0.2 eV (0.87 on average) were 58% off, and 86% had the right sign. So rev-vdW-DF2 missed our pass mark (0.2 eV and 25%, with differences under 50% off and 85% right in sign). RPBE met it. Trends between faces are barely tested. No measured case had a halogen, a precursor or a large ligand, or was on Mo or a silicide.", "A random 162 steps were searched again on PET-MAD alone, about three times as hard and from another seed. In rev-vdW-DF2 its top was over 0.1 eV lower (about 14% of a typical barrier) in 24, and that much higher in 11. Only 10 of the lower ones were converged saddles that lead to the products, and those were at most 0.5 eV lower.", "As a test of the program alone, VASP made r²SCAN+rVV10 single points on the same structures for 1099 steps of smaller fragments without spin. Its barriers differed from our DFT code's by a mean 0.004 eV (0.6% of their mean size), and by at most 0.03."], "outcome": "The top is a saddle that was converged on DFT's forces, with a negative curvature along its mode. DFT relaxations from its two sides gave the structures before and after it. Those could stop at 0.05 eV/Å, so either may be a shelf and no true minimum.", "top_above_the_reactants_eV": {"rev-vdW-DF2": 0.84, "r²SCAN+rVV10": 0.88, "optB88-vdW": 0.96, "RPBE": 0.96, "range": "0.12 eV, 13% of their mean size (0.12 eV without RPBE)"}, "reaction_energy_eV": {"rev-vdW-DF2": -0.66, "r²SCAN+rVV10": -0.82, "optB88-vdW": -0.56, "RPBE": -0.54, "range": "0.28 eV, 43% of their mean size (0.26 eV without RPBE)", "signs": "agree"}, "rates": {"about": "By transition-state theory, at kT/h over the highest in free energy of the top and the two sides, with no tunnelling, diffusion or count of equivalent paths. Where two fragments meet, a constant is per site, and is to be multiplied by both coverages. The adsorbate's atoms vibrate harmonically on a rigid slab, with imaginary modes and those under 50 cm⁻¹ raised to that, which understates the entropy of what is loosely bound.", "°C": [200, 300, 400], "forward": {"rev-vdW-DF2_zero_point_change_to_the_top_eV": -0.13, "rev-vdW-DF2_prefactor_over_the_top_at_300_°C_per_s": "7.2e+12", "log10_rate_constant_per_s": {"rev-vdW-DF2": [5.2, 6.6, 7.6], "r²SCAN+rVV10": [4.8, 6.3, 7.3], "optB88-vdW": [4.0, 5.6, 6.7], "RPBE": [3.9, 5.5, 6.7], "range": [1.3, 1.1, 0.9], "range_without_RPBE": [1.2, 1.0, 0.9]}}, "backward": {"rev-vdW-DF2_zero_point_change_to_the_top_eV": -0.02, "rev-vdW-DF2_prefactor_over_the_top_at_300_°C_per_s": "2.5e+12", "log10_rate_constant_per_s": {"rev-vdW-DF2": [-3.5, -0.7, 1.3], "r²SCAN+rVV10": [-5.5, -2.4, -0.2], "optB88-vdW": [-3.6, -0.8, 1.2], "RPBE": [-3.4, -0.6, 1.3], "range": [2.1, 1.8, 1.5], "range_without_RPBE": [2.0, 1.7, 1.5]}}}, "in_rev-vdW-DF2": {"apart": {"cyclo[C(CH2CH3)(O)CHCCHCHCH]*": "O to 1 Ru; C to 1 Ru (×3); C to 3 Ru", "CH3CH2C(O)CHCCHCHCH*": "C to 3 Ru (×2); H to 1 Ru; C to 1 Ru (×3); O to 1 Ru"}, "along_the_path": {"before": {"eV_against_the_top_on_the_structures_mesh": -0.28, "parting_C8–C17_Å": 1.57, "bonded": "O to 1 Ru; C to 2 Ru (×3); C to 1 Ru (×2)"}, "top": {"eV_against_the_top_on_the_structures_mesh": 0.0, "parting_C8–C17_Å": 1.93, "bonded": "O to 1 Ru; C to 2 Ru (×2); C to 1 Ru (×2); C to 3 Ru"}, "after": {"eV_against_the_top_on_the_structures_mesh": -0.59, "parting_C8–C17_Å": 2.77, "bonded": "O to 1 Ru; C to 2 Ru (×2); H to 1 Ru; C to 1 Ru (×2); C to 3 Ru"}}, "at_the_top": {"bonds_to_the_slab_Å": {"O9–Ru(s)": [2.06], "C10–Ru(s)": [2.14, 2.45], "C12–Ru(s)": [2.06, 2.22], "C13–Ru(s)": [2.19], "C15–Ru(s)": [2.31], "C17–Ru(s)": [2.18, 2.35, 2.36]}, "own_bonds_Å": {"C1–C5": 1.53, "C5–C8": 1.52, "C8–O9": 1.32, "C8–C10": 1.51, "C10–H11": 1.14, "C10–C12": 1.44, "C12–C13": 1.48, "C13–C15": 1.47, "C8–C17": 1.93, "C15–C17": 1.46}, "bader_charge_e": -1.12, "bader_charges_e": {"C1": 0.03, "C5": 0.05, "C8": 0.7, "O9": -1.05, "C10": -0.18, "C12": -0.28, "C13": -0.12, "C15": -0.1, "C17": -0.36}, "work_function_eV": {"clean": 5.3, "with_it": 4.36}, "d_band_centre_of_the_bonded_atoms_when_clean_eV": -1.46, "largest_move_of_a_slab_atom_Å": 0.09, "wavenumbers_cm-1": "481i 73 91 133 147 172 192 246 260 330 336 372 415 447 469 481 532 568 592 724 745 759 779 803 862 892 919 945 981 1020 1028 1049 1095 1101 1127 1214 1238 1251 1263 1300 1309 1362 1414 1448 1452 2504 2687 2912 2951 2976 3008 3010 3026 3030", "structure_Å": "C1 0.00 0.00 4.56; H2 0.51 0.91 4.21; H3 -0.01 0.03 5.66; H4 0.59 -0.87 4.24; C5 -1.42 -0.09 4.02; H6 -1.95 -0.95 4.48; H7 -2.01 0.81 4.28; C8 -1.51 -0.32 2.52; O9 -0.77 -1.33 2.09; C10 -2.87 -0.23 1.87; H11 -3.47 -1.20 1.99; C12 -3.58 1.00 1.65; C13 -3.07 2.32 2.08; H14 -3.68 2.94 2.75; C15 -1.61 2.46 2.14; H16 -1.18 3.19 2.84; C17 -0.86 1.29 1.69; H18 0.21 1.19 2.04; Ru(s) -0.71 -1.69 0.06; Ru(s) -3.47 -1.72 0.01; Ru(s) -2.11 0.59 0.05; Ru(s) -4.85 0.68 0.07; Ru(s) -3.44 3.05 0.04; Ru(s) -0.77 3.00 0.06; Ru(s) 0.65 0.68 0.00"}}, "run_times": ["a search for a fragment's poses with the learned potential PET-MAD (82 atoms): 673 s on 16 vCPUs (AMD EPYC).", "a search for a step's saddles with the learned potential PET-MAD (82 atoms): 658 s on 16 vCPUs (AMD EPYC).", "rev-vdW-DF2 search for a saddle and its ends in our DFT code, with the learned potential PET-MAD choosing the steps (82 atoms): 573 s on 16 vCPUs (AMD EPYC).", "rev-vdW-DF2 relaxation of a slab in our DFT code (64 atoms): 29 s on 16 vCPUs (AMD EPYC).", "rev-vdW-DF2 single point on a slab in our DFT code, with a search for lower electronic states, 3 runs (64 to 82 atoms): 18 to 391 s each on 16 vCPUs (AMD EPYC).", "r²SCAN+rVV10 single point on a slab in our DFT code, with a search for lower electronic states, 2 runs (64 to 82 atoms): 115 to 185 s each on 16 vCPUs (AMD EPYC).", "optB88-vdW single point on a slab in our DFT code, with a search for lower electronic states, 2 runs (64 to 82 atoms): 35 to 85 s each on 16 vCPUs (AMD EPYC).", "RPBE single point on a slab in our DFT code, with a search for lower electronic states, 2 runs (64 to 82 atoms): 31 to 59 s each on 16 vCPUs (AMD EPYC).", "searches for saddles and their ends with a learned potential, and not DFT (82 atoms): 21 s on one shared H100.", "rev-vdW-DF2 force constants of an adsorbate by finite differences in our DFT code, 3 runs (82 atoms): 694 to 807 s each on 16 vCPUs (AMD EPYC)."]}